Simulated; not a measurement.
{"step": "Si–Ge + H₂ → Si–H + H–Ge", "site": "one of the stack's own Si–Ge bonds", "place": "0.2 Å into the amorphous SiO₂ from interface 2, Ge(001) under SiO₂", "stack": "SiO₂ on Ge(001)", "series": ["the reactions of one bond (at Ge8–Si100, one of the stack's own Si–Ge bonds) in a stack of SiO₂ on Ge(001), by the reagent"], "model": "The clean cell has 201 atoms and is 11.4 × 11.4 Å in the plane. It repeats 17 Å of Ge and 12 Å of amorphous SiO₂, with no vacuum. In the plane the Ge has r²SCAN's lattice constant (a = 5.677 Å). The film is one small, fully bonded network of about 2.2 g/cm³, which stands in for the glass. The channel's atoms with one, two and three bonds to O number 2, 5 and 0 at interface 1, and 2, 6 and 0 at interface 2. The cell is one of 48 networks that were annealed by switching bonds under a model of springs, with four H atoms on chosen sorts of site. The learned potential PET-MAD relaxed the lowest, and r²SCAN chose among eight for a low energy, a clean gap, a small field in the channel and a usual density. The cell was aged until 47 anneals and pushes with PET-MAD proposed nothing that r²SCAN put 0.01 eV lower. r²SCAN then relaxed its atoms and its period. A real interface has many local structures, and this is only one.", "method": "Plane-wave PAW DFT in our DFT code, with waves that fade out about a cutoff of 510 eV and end at 561, the one k-point (¼, ¼, ¼) and 0.01 eV of Gaussian smearing. A model of springs sketched routes for this step, with its possible partners and the sides from which they meet. PET-MAD and another learned potential followed those, and proposed 2 routes. The meta-GGA r²SCAN took a single point at each one's top, and relaxed the ends of each, with all atoms free in a fixed lattice. It ran a climbing-image nudged elastic band of five inner images on 1 of them. The screened hybrid HSE06 then relaxed that route's ends and band again. The values in the double range-separated hybrid HISS are single points on HSE06's structures. The values in r²SCAN+rVV10 and the GGA RPBE are single points on r²SCAN's structures. The periodic images of each stage's fitted dipole are removed by this study's own model of layered dielectrics. Every functional's start, top and end were solved with a search for lower electronic states. This is one step at one site of one model, and another mechanism can be lower. The energies have no vibrations, tunnelling or temperature.", "known_errors": "Against 10 measured activation energies of H₂'s reaction with dangling bonds and of the H's loss, with zero-point terms, HSE06 was 0.35 eV off on average (16% of their size). That missed our marks, but beat predicting no change between like cases. The others' mean misses were: HISS 0.36 eV (17%), r²SCAN 0.39 eV (18%). At the Si and Ge of a channel, its barriers counted from H₂ in the gas were on average 0.33 eV too low (21%), and its energies to free an H atom 0.48 eV too high (18%). Some of the measured barriers count from H₂ dissolved in the oxide, which could move that first error by 0.1 eV (6%) either way. Those are all in Si, SiGe, SiC or SiO₂, and no other material's, passivant's or step's energy was checked. In 162 cases drawn at random, a wider search from another seed found a top over 0.1 eV lower in r²SCAN for 11, by up to 1.05 eV (65% of its barrier). In 124 cases, VASP's r²SCAN barrier on the same structures differed by 0.01 eV on average (0.9%).", "notes": ["In r²SCAN another route's start, with the reactants placed otherwise, lies 0.12 eV under this one's, so the barrier from there is that much higher."], "conventions": "The reaction energy is the end's less the start's. Each is this route's own local minimum, with the reactants or the products side by side, and their lowest form can lie well under it. Atoms keep their numbers in the clean stack, but for added ones and the site's own H, which follow those, and z runs across the layers. Each near atom is given in one periodic image, so a bond may cross the cell's edge. An IAO charge is an atom's charge in our DFT code's intrinsic atomic orbitals.", "bonds_in_HSE06": {"broken": ["Ge8–Si100", "H202–H203"], "formed": ["Ge8–H203", "Si100–H202"]}, "barrier_eV": {"HSE06": 2.14, "HISS": 2.33, "r²SCAN": 2.05, "r²SCAN+rVV10": 2.05, "RPBE": 2.04}, "reverse_barrier_eV": {"HSE06": 1.3, "HISS": 1.52, "r²SCAN": 1.26, "r²SCAN+rVV10": 1.25, "RPBE": 1.05}, "reaction_energy_eV": {"HSE06": 0.83, "HISS": 0.8, "r²SCAN": 0.8, "r²SCAN+rVV10": 0.79, "RPBE": 0.99}, "eV over the neutral site alone and H₂ in the gas": {"start": {"HSE06": 0.14, "HISS": 0.1, "r²SCAN": 0.08, "r²SCAN+rVV10": -0.01, "RPBE": 0.34}, "top": {"HSE06": 2.28, "HISS": 2.43, "r²SCAN": 2.14, "r²SCAN+rVV10": 2.04, "RPBE": 2.38}, "end": {"HSE06": 0.98, "HISS": 0.91, "r²SCAN": 0.88, "r²SCAN+rVV10": 0.78, "RPBE": 1.33}}, "agreement_of_the_functionals": {"spread_of_the_barrier": "0.29 eV, or 14% of HSE06's barrier", "all_give_the_reaction_energy_one_sign": true}, "paths": {"HSE06": {"distance_along_it_angstrom": [0.0, 1.01, 2.26, 4.34, 6.12, 7.98, 9.83], "uncorrected_energy_eV": [0.0, 0.01, 0.02, 0.2, 2.14, 0.96, 0.84], "lengths_angstrom": {"Ge8–Si100": [2.38, 2.38, 2.38, 2.39, 2.82, 3.55, 3.31], "Ge8–H203": [3.78, 4.13, 3.47, 2.81, 1.82, 1.49, 1.51], "Si100–H202": [3.86, 3.68, 3.35, 2.58, 1.65, 1.48, 1.48], "H202–H203": [0.74, 0.74, 0.74, 0.74, 1.11, 1.72, 2.23]}}, "r²SCAN": {"distance_along_it_angstrom": [0.0, 1.51, 3.01, 4.43, 5.9, 6.75, 7.93], "uncorrected_energy_eV": [0.0, 0.11, 0.34, 2.05, 1.0, 0.86, 0.8], "lengths_angstrom": {"Ge8–Si100": [2.38, 2.39, 2.42, 2.83, 3.5, 3.45, 3.33], "Ge8–H203": [3.43, 3.21, 2.61, 1.84, 1.49, 1.5, 1.51], "Si100–H202": [3.42, 2.88, 2.48, 1.67, 1.48, 1.48, 1.48], "H202–H203": [0.74, 0.74, 0.74, 1.1, 1.67, 2.03, 2.24]}}}, "hydrogen's_vibrations_in_r²SCAN": {"moving_atoms_with_all_others_held": ["H202", "H203"], "harmonic_modes_per_cm": {"start": [134, 228, 246, 316, 432, 4434], "top": ["877i", 653, 949, 1028, 1550, 1814], "end": [661, 727, 762, 949, 2186, 2211], "H₂ in the gas": [4437]}, "zero_point_energy_to_add_eV": {"barrier": {"H": 0.013, "D": 0.009}, "top_over_H₂_in_the_gas": {"H": 0.1, "D": 0.07}, "reverse_barrier": {"H": -0.093, "D": -0.066}, "reaction_energy": {"H": 0.106, "D": 0.075}}}, "rates": {"about": "Estimates as (kT/h) exp(−barrier/kT), with any zero-point term above, and with no entropy or tunnelling. They are for atoms that already lie as at that end, so the supply of a reactant isn't in them. A barrier under 0.15 eV has none, nor has a path with no top between its ends, or an end that is held or that lies over a dip. The isotope ratio is from the harmonic partition functions of the modes above. An error of 0.1 eV is a factor of 18 at 125 °C, and of 6 at 400 °C.", "forward at 125 °C": {"log10_per_second": {"HSE06": -14.3, "HISS": -16.7, "r²SCAN": -13.2, "r²SCAN+rVV10": -13.2, "RPBE": -13.1}, "spread_in_decades": 3.6, "rate_over_that_with_D_for_every_moving_H": 2.2}, "forward at 400 °C": {"log10_per_second": {"HSE06": -3.0, "HISS": -4.4, "r²SCAN": -2.3, "r²SCAN+rVV10": -2.3, "RPBE": -2.2}, "spread_in_decades": 2.2, "rate_over_that_with_D_for_every_moving_H": 2.1}, "reverse at 125 °C": {"log10_per_second": {"HSE06": -2.4, "HISS": -5.1, "r²SCAN": -1.9, "r²SCAN+rVV10": -1.7, "RPBE": 0.8}, "spread_in_decades": 5.9, "rate_over_that_with_D_for_every_moving_H": 2.5}, "reverse at 400 °C": {"log10_per_second": {"HSE06": 4.1, "HISS": 2.5, "r²SCAN": 4.4, "r²SCAN+rVV10": 4.5, "RPBE": 6.0}, "spread_in_decades": 3.5, "rate_over_that_with_D_for_every_moving_H": 1.9}}, "electrons_in_HSE06": {"gap of Ge, eV": 0.67, "start": {"iao_charges": {"H202": 0.01, "H203": -0.01, "Ge8": 0.43, "Si100": 1.19}}, "top": {"iao_charges": {"H202": -0.09, "H203": 0.04, "Ge8": 0.43, "Si100": 1.28}, "localised orbitals over the valence edge of Ge": [{"eV": -0.84, "spin": "both", "filling": 1.0, "largest_shares": {"H202": 0.11, "Ge8": 0.07, "H203": 0.06, "Ge11": 0.03}}]}, "end": {"iao_charges": {"H202": -0.17, "H203": -0.07, "Ge8": 0.61, "Si100": 1.24}}}, "ends_in_HSE06": {"start": [{"atom": "H202", "bonds_angstrom": {"H203": 0.742}}, {"atom": "H203", "bonds_angstrom": {"H202": 0.742}}, {"atom": "Ge8", "bonds_angstrom": {"O145": 1.798, "Si100": 2.377, "Ge14": 2.444, "Ge11": 2.535}, "bond_angles_degrees": [101.0, 103.8, 110.9, 112.1, 112.3, 116.2]}, {"atom": "Si100", "bonds_angstrom": {"H101": 1.477, "O150": 1.602, "O140": 1.628, "Ge8": 2.377}, "bond_angles_degrees": [91.5, 109.5, 110.7, 112.7, 113.1, 118.3]}], "end": [{"atom": "H202", "bonds_angstrom": {"Si100": 1.479}}, {"atom": "H203", "bonds_angstrom": {"Ge8": 1.51}}, {"atom": "Ge8", "bonds_angstrom": {"H203": 1.51, "O145": 1.788, "Ge14": 2.396, "Ge11": 2.508}, "bond_angles_degrees": [96.1, 100.7, 108.0, 110.1, 113.9, 126.3]}, {"atom": "Si100", "bonds_angstrom": {"H101": 1.452, "H202": 1.479, "O150": 1.631, "O140": 1.641}, "bond_angles_degrees": [106.8, 107.6, 109.1, 109.9, 110.9, 112.6]}]}, "near_atoms_in_HSE06_angstrom": {"start": {"H203": [-0.02, 2.4, -1.38], "H202": [0.46, 2.09, -1.86], "Si100": [-1.01, -0.96, -0.01], "Ge8": [0.13, 0.23, 1.7], "O145": [1.15, 1.53, 1.01], "H101": [-0.04, -1.62, -0.92], "O150": [-1.64, -1.98, 1.05], "O140": [-2.13, -0.17, -0.89], "Si118": [2.56, 1.36, 0.24], "O185": [2.57, 1.08, -1.35], "O132": [3.2, 0.01, 0.91], "Si113": [-2.55, -0.23, -2.46], "O198": [-1.68, 0.88, -3.24], "Ge14": [-1.28, 1.39, 3.33], "Ge11": [1.45, -1.31, 3.23], "Si106": [3.37, 0.0, -2.25], "O188": [2.34, -0.65, -3.3], "O192": [-2.11, -1.67, -3.02], "Ge7": [-2.81, -3.0, 1.88], "O133": [1.02, -2.92, -3.12], "Ge5": [-3.04, 2.59, 2.11], "O184": [-4.09, 1.33, 1.45], "O186": [-1.4, 4.38, -1.5], "O183": [-1.51, -4.52, -0.63], "Si122": [-2.81, 3.97, -0.81], "Si107": [-1.48, 1.94, -4.43], "O165": [-3.73, -3.68, 0.52], "O146": [0.01, 2.55, -4.52], "O142": [0.25, 5.13, 0.38], "Si127": [-0.48, 5.6, -0.97]}, "top, those over 0.1 Å from the start": {"H203": [0.0, 0.0, 0.0], "H202": [-0.11, -0.11, -1.1], "Si100": [-1.12, -1.14, -0.29], "Ge8": [0.24, 0.18, 1.8], "O145": [1.23, 1.58, 1.13], "H101": [-0.43, -2.27, -0.92], "O150": [-1.63, -1.65, 1.18], "O140": [-2.42, -0.45, -0.97], "Si113": [-2.7, -0.29, -2.56], "O198": [-1.8, 0.91, -3.17], "Ge11": [1.55, -1.34, 3.3], "O188": [2.26, -0.66, -3.24], "O192": [-2.21, -1.65, -3.26], "Ge7": [-2.71, -2.89, 1.88], "O165": [-3.58, -3.58, 0.49]}, "end, those over 0.1 Å from the start": {"H203": [-1.01, 0.09, 0.98], "H202": [0.38, -0.9, -0.46], "Si100": [-0.95, -1.55, -0.52], "Ge8": [0.09, 0.38, 1.96], "H101": [-0.84, -2.63, -1.48], "O150": [-1.33, -2.12, 0.96], "O140": [-2.12, -0.53, -1.04], "Si113": [-2.63, -0.32, -2.57], "Ge14": [-1.28, 1.57, 3.53], "O192": [-2.3, -1.67, -3.39], "Ge7": [-2.64, -2.97, 1.79], "O133": [1.07, -3.03, -3.15], "O186": [-1.36, 4.23, -1.49], "O183": [-1.48, -4.68, -0.64], "O165": [-3.62, -3.67, 0.46], "O142": [0.35, 5.08, 0.34], "Si127": [-0.44, 5.47, -1.01]}}, "run_times": ["r²SCAN relaxation in our DFT code (201 atoms): 65 s on 16 vCPUs (AMD EPYC).", "r²SCAN single point with a search for lower states in our DFT code (201 atoms): 143 s on 16 vCPUs (AMD EPYC).", "sketches of the reaction's routes from a model of springs: 3 s on 2 vCPUs (AMD EPYC).", "searches for saddles and their ends with a learned potential, and not DFT (203 atoms): 48 s on one shared H100.", "r²SCAN single point in our DFT code, 2 runs (203 atoms): 126 to 139 s each on 16 vCPUs (Intel Xeon).", "r²SCAN relaxation of a reaction's end in our DFT code, 2 runs (203 atoms): 109 to 185 s each on 16 vCPUs (AMD EPYC, Intel Xeon).", "search of the reaction's routes with the learned potential PET-MAD (203 atoms): 647 s on 16 vCPUs (Intel Xeon).", "r²SCAN relaxation of a reaction's end in our DFT code, 2 runs (203 atoms): 21 to 47 s each on one H100.", "r²SCAN elastic band in our DFT code (203 atoms): 2,491 s on 16 vCPUs (Intel Xeon).", "r²SCAN single point with a search for lower states in our DFT code, 3 runs (203 atoms): 16 to 21 s each on one H100.", "HSE06 relaxation in our DFT code (201 atoms): 404 s on 16 vCPUs (AMD EPYC).", "HSE06 single point with a search for lower states in our DFT code (201 atoms): 45 s on one H200.", "HSE06 relaxation of a reaction's end in our DFT code, 2 runs (203 atoms): 22 to 24 s each on one H100.", "HSE06 elastic band in our DFT code (203 atoms): 162 s on one H100.", "HSE06 single point with a search for lower states in our DFT code, 3 runs (203 atoms): 40 to 44 s each on one H100.", "HISS single point with a search for lower states in our DFT code, 3 runs (203 atoms): 54 to 82 s each on one H100.", "HISS single point with a search for lower states in our DFT code (201 atoms): 64 s on one H200.", "RPBE single point with a search for lower states in our DFT code, 3 runs (203 atoms): 11 s each on one H100.", "RPBE single point with a search for lower states in our DFT code (201 atoms): 206 s on 16 vCPUs (Intel Xeon).", "r²SCAN+rVV10 single point with a search for lower states in our DFT code, 3 runs (203 atoms): 12 to 16 s each on one H100.", "r²SCAN+rVV10 single point with a search for lower states in our DFT code (201 atoms): 359 s on 16 vCPUs (AMD EPYC 9755).", "r²SCAN displacements of hydrogen in our DFT code, 3 runs (203 atoms): 536 to 1,334 s each on 16 vCPUs (AMD EPYC, Intel Xeon)."]}